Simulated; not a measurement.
{"formula": "VCl3", "space_group": "P-1", "property": "quasiparticle band gap", "method": {"name": "G₀W₀ from r²SCAN, without phonons or spin–orbit coupling, but for the values that name the coupling", "program": "VASP 6.6.1", "known_error": "In our tests on 16 magnetic insulators of 3d metals, G₀W₀ from r²SCAN missed the measured gap, mostly an optical one, by 0.35 eV on average and by 1.1 at worst, and was usually too narrow."}, "notes": ["The d orbitals of V are filled as in the ground state, but neither r²SCAN nor G₀W₀ has a U.", "Whether the gap is direct is judged in the zone of the magnetic cell, which is twice as large as the crystal's primitive cell and folds its bands.", "VASP gives the quasiparticle levels, in the ground state's magnetic order, and our own scripts extrapolate them in k-points and basis and interpolate them between k-points.", "The remaining notes are on the crystal's structure and ground state.", "r²SCAN+U+rVV10 can choose the wrong magnetic order, or give one to a crystal that really has none.", "With a U, an order of the d orbitals can distort a crystal far more than it really does."], "values": {"band_gap_eV": 2.1, "gap_type": "indirect, but nearly direct", "least_direct_gap_eV": 2.21, "numerical_error_eV": 0.23, "band_gap_with_spin_orbit_eV": 2.1, "band_gap_in_r²SCAN_eV": 0.83, "quasiparticle_weight_at_valence_top": 0.67, "quasiparticle_weight_at_conduction_bottom": 0.66}, "measured": ["Measured on VCl3 (R-3): band gap 2.08 eV (film, 1 layer, 4.3 K, scanning tunnelling spectroscopy)."], "structure": {"cell": {"a": 6.045, "b": 6.046, "c": 6.729, "alpha": 64.07, "beta": 63.37, "gamma": 61.17}, "sites": [["V", "2i", 0.1708, 0.171, 0.0005], ["Cl", "2i", 0.0661, 0.4189, 0.2364], ["Cl", "2i", 0.2229, 0.9326, 0.7671], ["Cl", "2i", 0.4251, 0.7763, 0.2366]], "relaxed_in": "r²SCAN+U+rVV10 (U = 1 eV on V)", "starting_structure": "a measured one from the Crystallography Open Database"}, "ground_state": {"method": "r²SCAN+U+rVV10", "program": "our DFT code", "energy_above_hull_meV_per_atom": 0, "band_gap_eV": 1.45, "magnetic_order": "antiferromagnetic"}, "notes_on_the_results": {"notes": ["In r²SCAN+U+rVV10 the valence-band top lies elsewhere.", "By their charge within the atoms' spheres, at the nearest k-points that were calculated, the states at the top are 70% V d and 15% Cl p, and those at the bottom 70% V d and 10% Cl p. In these runs r²SCAN's own gap is 0.83 eV. The electrons' permittivity ε∞, in the RPA on r²SCAN's orbitals, is 3.8 on the finest mesh. The quasiparticles' weights Z are 0.67 at the top and 0.66 at the bottom.", "Convergence: meshes of 4 and 8 k-points, with the screening and the empty bands cut off at 100 eV, put the two edge states 2.09 eV apart. Extrapolating the mesh changes that by −0.01 eV, and extrapolating the basis by +0.02 eV. These steps are numerical, and only their sum is G₀W₀'s gap. The basis's effect was found on a coarse mesh, in the chemical cell with parallel spins, with cutoffs of up to 320 eV, and carried to these states by a fit on their orbitals. The gap's numerical error is about ±0.23 eV, mostly from the basis.", "With spin–orbit coupling and the spins along c, the gap is 2.10 eV. The shifts are those of like states in PBEsol+U, at the edges' k-points and others near them in energy. They are found in a fixed potential, so any reordering of the d orbitals is left out. Self-consistent r²SCAN+U was tried first, but didn't finish, or didn't reach this state or find its like levels.", "The remaining notes are on the crystal's structure and ground state.", "The crystal's relaxation began in space group R-3 with 8 atoms in the primitive cell, and didn't keep that symmetry."]}, "run_times": {"this_property": ["Our DFT code, r²SCAN+U+rVV10 single point with band energies (16 atoms, 108 k-points, bands at 1 k-point, spin-polarised): 15 s on 16 vCPUs (Intel Xeon)."]}}